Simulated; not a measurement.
{"formula": "CaRhPtGa2", "space_group": "P4/nmm", "property": "relaxed structure and formation energy", "method": {"name": "r²SCAN", "program": "our DFT code", "known_error": "On alloys and other crystals with few anions or none in our tests, it missed measured formation enthalpies by 0.05 eV per atom and volumes by 1.5% on average. Its competing phases and elements may have used any of our builds. Put on one zero, their energies agreed within 0.13 meV per atom in nine of ten, but about one magnetic run in fifty ended in another state."}, "notes": ["A learned potential took the relaxation's first steps, and DFT finished it. No distortion of lower symmetry was looked for, except any that an order of spins or orbitals brings, so the crystal may be unstable against one.", "The values with spin–orbit coupling rest on a further run, with no atom moved. All the others leave it out. In our tests on six compounds, our DFT code and VASP differed by 0.01 eV per atom on average in the coupling's effect on the formation energy.", "The hull is built from a list of measured and predicted phases of these elements, in the same method. Most of those were relaxed by a learned potential and then loosely by DFT, which in a few left the potential's cell as it was.", "In our tests the cohesive energies of 22 transition metals missed by 0.4 eV per atom on average, and a compound carries its elements' errors in proportion.", "The states at the Fermi level are averaged over about 0.1 eV.", "A label such as Ga1 counts that element's sites, in the structure's order.", "The formation energy is relative to fcc Ca, fcc Rh, fcc Pt and α-Ga.", "Our list of phases has no other structure of this formula, so none was compared."], "values": {"formation_energy_eV_per_atom": -0.89, "energy_above_hull_meV_per_atom": 0, "cohesive_energy_eV_per_atom": 4.67, "band_gap_eV": 0.0, "states_at_fermi_level_per_eV_per_atom": 0.37, "unenhanced_sommerfeld_coefficient_mJ_per_K2_per_mol_of_atoms": 0.87, "density_g_per_cm3": 8.6, "volume_Å3_per_atom": 18.45, "magnetic_order": "none", "formation_energy_with_spin_orbit_eV_per_atom": -0.876, "band_gap_with_spin_orbit_eV": 0.0, "states_at_fermi_level_with_spin_orbit_per_eV_per_atom": 0.36, "dimensions_of_bonding": 3, "is_polar": false, "nearest_neighbours_Å": {"Rh–Ga": 2.46, "Pt–Ga": 2.49, "Ca–Rh": 3.19}, "neighbours": {"Ca": "4 Rh at 3.19 Å, 8 Ga (4 at 3.25 and 4 at 3.41 Å) and 4 Pt at 3.31 Å", "Rh": "4 Ga at 2.46 Å, 4 Rh at 3.03 Å and 4 Ca at 3.19 Å [distorted cuboctahedron]", "Pt": "5 Ga (1 at 2.49 and 4 at 2.52 Å) and 4 Ca at 3.31 Å", "Ga1": "4 Pt at 2.52 Å, 4 Ga at 3.03 Å and 4 Ca at 3.41 Å [distorted cuboctahedron]", "Ga2": "4 Rh at 2.46 Å, 1 Pt at 2.49 Å and 4 Ca at 3.25 Å"}, "lowest_mixture_of_other_formulas": [{"formula": "CaPtGa", "space_group": "Pnma", "share_of_atoms": 0.6, "formation_energy_eV_per_atom": -0.989, "structure_is_from": "the Materials Project"}, {"formula": "RhGa", "space_group": "Pm-3m", "share_of_atoms": 0.4, "formation_energy_eV_per_atom": -0.727, "structure_is_from": "the Materials Project"}], "energy_above_that_mixture_meV_per_atom": -6}, "structure": {"origin_choice": 2, "cell": {"a": 4.29, "c": 10.025}, "sites": [["Ca", "2c", 0.25, 0.25, 0.2353], ["Rh", "2a", 0.75, 0.25, 0], ["Pt", "2c", 0.25, 0.25, 0.6324], ["Ga", "2b", 0.75, 0.25, 0.5], ["Ga", "2c", 0.25, 0.25, 0.8809]], "relaxed_in": "r²SCAN", "before_relaxation": {"source": "a calculated one from the Open Quantum Materials Database", "space_group": "P4/nmm", "origin_choice": 2, "cell": {"a": 4.335, "c": 10.085}, "sites": [["Ca", "2c", 0.25, 0.25, 0.2352], ["Rh", "2a", 0.75, 0.25, 0], ["Pt", "2c", 0.25, 0.25, 0.6326], ["Ga", "2b", 0.75, 0.25, 0.5], ["Ga", "2c", 0.25, 0.25, 0.8806]]}}, "notes_on_the_results": {"notes": ["No lower state came from starting with parallel or opposed spins."]}, "run_times": {"relaxation_and_ground_state": ["The learned potential PET-MAD, first guess at the structure, which DFT may not use (10 atoms): 14 s on 4 vCPUs (AMD EPYC).", "Our DFT code, r²SCAN single point, 9 runs (10 atoms): from 7 s (196 k-points, light settings) to 27 s (192 k-points, spin-polarised, light settings) on 4 vCPUs (AMD EPYC), summing to 2.1 min.", "Our DFT code, r²SCAN single point, 3 runs (20 atoms, spin-polarised, light settings): from 13 s (98 k-points) to 22 s (96 k-points) on 16 vCPUs (AMD EPYC), summing to 52 s.", "Our DFT code, r²SCAN relaxation (10 atoms, 196 k-points, 6 steps): 20 s on 4 vCPUs (AMD EPYC).", "Our DFT code, r²SCAN relaxation (10 atoms, 486 k-points, 5 steps): 16 s on 16 vCPUs (AMD EPYC).", "Our DFT code, r²SCAN single point with band energies (10 atoms, 256 k-points, bands at 126 k-points): 10 s on 16 vCPUs (AMD EPYC).", "Our DFT code, r²SCAN single point with density of states (10 atoms, 147 k-points, 1,176-point k-mesh for the density of states): 18 s on 4 vCPUs (AMD EPYC).", "Our DFT code, r²SCAN+SOC single point with density of states (10 atoms, 147 k-points, 1,176-point k-mesh for the density of states): 30 s on 16 vCPUs (AMD EPYC).", "Together these used 41 vCPU-minutes."]}}